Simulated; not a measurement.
{"formula": "TlThCl5", "space_group": "Immm", "property": "effective masses", "method": {"name": "r²SCAN+rVV10 without spin–orbit coupling or phonons, as the bare bands' conductivity masses, averaged over each edge's carriers at 300 K", "program": "The DFT code and BoltzTraP2 26.3.1", "known_error": "We have no test on the bands of thorium, whose masses depend strongly on the functional."}, "notes": ["A carrier's mass is the harmonic mean over directions.", "The distance to the next band is the least at one k-point, among the states within 0.1 eV of the edge.", "Values are capped at 50 mₑ. A heavier mass is only rough, and the interpolation's noise can make it far too light.", "In reality an actinide's 5f bands are much changed by spin–orbit coupling and by correlation, which are left out, so the figures for any edge that is made of them are only a rough guide.", "Coordinates of k are in the reciprocal axes of the conventional cell.", "The remaining notes are on the crystal's structure and ground state.", "Without spin–orbit coupling, the gap in r²SCAN+rVV10 of a halide of Tl or Pb is typically about 10% too narrow.", "With spin–orbit coupling a gap in r²SCAN+rVV10 is usually too narrow, so it needn't be nearer the real one than the gap without."], "structure": {"cell": {"a": 5.532, "b": 8.813, "c": 11.481}, "sites": [["Tl", "2a", 0, 0, 0], ["Th", "2c", 0.5, 0.5, 0], ["Cl", "2d", 0.5, 0, 0.5], ["Cl", "4h", 0, 0.3018, 0.5], ["Cl", "4i", 0, 0, 0.2708]], "relaxed_in": "r²SCAN+rVV10", "starting_structure": "a calculated one from the Alexandria database"}, "values": {"electron_mass_mₑ": 2.6, "electron_masses_by_direction_mₑ": {"along b": 1.4, "along a": 2.4, "along c": 39}, "electron_density_of_states_mass_mₑ": 4.1, "effective_density_of_conduction_states_at_300_K_per_cm3": 2.1e+20, "conduction_bottom_at": "zone-boundary point k = (0, 0.5, 0.5)", "distance_to_the_next_conduction_band_eV": 0.12, "hole_mass_mₑ": 0.96, "hole_masses_by_direction_mₑ": {"along c": 0.47, "along a": 1.0, "along b": "over 50"}, "hole_density_of_states_mass_mₑ": 3.3, "effective_density_of_valence_states_at_300_K_per_cm3": 1.5e+20, "valence_top_at": "zone-boundary point k = (0.5, 0, 0.5)", "distance_to_the_next_valence_band_eV": 0.53}, "ground_state": {"method": "r²SCAN+rVV10", "program": "dft", "energy_above_hull_meV_per_atom": 151, "magnetic_order": "none"}, "notes_on_the_results": {"notes": ["Holes, whose edge lies at the zone-boundary point k = (0.5, 0, 0.5): 0.47 mₑ along c, 1.02 along a and 1100 along b, with a harmonic mean of 0.96. Their density-of-states mass, with all bands and valleys, is 3.31 mₑ. At the edge's own wavevector, the next band lies 0.63 eV lower. Among the states within 0.1 eV of the edge, that vertical distance falls to about 0.53 eV."]}, "run_times": {"this_property": ["r²SCAN+rVV10 single point with band energies, 2 runs (7 atoms, 32 k-points): 8 s (bands at 1 k-point) and 13 s (bands at 38 k-points) on 4 vCPUs (Intel Xeon).", "r²SCAN+rVV10 single point with band energies, 5 runs (7 atoms, 32 k-points): from 10 s (bands at 244 k-points) to 44 s (bands at 320 k-points) on 16 vCPUs (Intel Xeon), summing to 94 s.", "BoltzTraP2, band interpolation and Boltzmann transport (7 atoms, 7 bands, 658 irreducible k-points): 16 s on 4 vCPUs (AMD EPYC).", "Together these used 28 vCPU-minutes."]}}